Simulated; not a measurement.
{"material": "amorphous SiO₂/largely crystalline HfO₂ with an oxide layer of 75% Sn and 25% Ce", "family": "dipole layers between amorphous silica and largely crystalline hafnia", "design": {"dopant": "Sn", "codopant": "Ce", "share": 25}, "added_cations_1e14_per_cm2": {"Ce": 1.81, "Sn": 5.44}, "method": "Learned potentials made this structure. NEP89 quenched the two films, and PET-MAD relaxed them, and then, with every mass set to 25 u, melted the middle of the stack at 5000 K, held it at 3200 K for 4.5 ps, cooled it to 1400 K in 9 ps and then to 100 K, and relaxed it. r²SCAN at 500 eV (PAW, Γ point, dipole correction) then relaxed it for up to 12 steps, towards 0.12 eV/Å. Atoms tagged 0 stayed where the potentials put them, and those tagged 2 moved as one body. The undoped stacks' and crystalline oxides' values were calculated beforehand in the DFT code, with the same PAW files. A threshold shift is the vacuum step of a blank, which is the same stack with a layer of HfO₂, less this stack's.", "check_against_measurements": "This method missed its check: for six elements, differences between mean shifts were 0.32 V off, where 0.25 was allowed and predicting no change gives 0.44. That supports a large change's direction, and not its size. The other quantities are unchecked. No measured shift was compared for Ce. No measured shift was compared for Sn.", "limits": "There is no silicon channel, gate metal or fixed charge, and the layer was put at the interface by hand. The potentials have no explicit long-range electrostatics. PET-MAD's energies favour large dipoles more than r²SCAN's do, so it probably exaggerates differences between layers. The slab's free faces can set its gap. The melt's height is fixed by an assumed volume for each oxide, which the added thickness mostly repeats.", "note": "This is one small glass. Its step scatters from glass to glass by 0.6 to 1.2 V, depending on the layer, so only the mean of many is a prediction. A state's shares are as the DFT code divides it among the atoms, and another division would give other shares.", "zero_of_the_shifts": "The blank only adds HfO₂ to HfO₂, which should shift nothing, yet its vacuum step lies 0.26 ± 0.05 V from that of the stack with no layer, for an unknown cause. So the zero of these shifts is unsure by about that much, and those from the blank were mostly more negative than the measured ones. This layer's mean shift is negative from the blank and positive from the stack with no layer, so the calculation doesn't show which way it moves a threshold.", "threshold_shift_of_all_cells_V": {"mean": -0.17, "standard_error": 0.061, "cells": 120, "mean_from_the_stack_with_no_layer": 0.108}, "r2SCAN": {"vacuum_step_hafnia_less_silica_eV": -1.414, "slab_gap_eV": 1.597, "highest_filled_state_shares": {"O": 0.94, "Si": 0.0, "Hf": 0.06, "Sn": 0.0, "Ce": 0.0}, "lowest_empty_state_shares": {"O": 0.02, "Si": 0.0, "Hf": 0.0, "Sn": 0.0, "Ce": 0.97}, "threshold_shift_V": 0.388, "largest_force_left_eV_per_angstrom": 0.118, "dopants": {"Ce": {"effective_coordination_number": 5.32, "oxygen_bond_angstrom": 2.246, "share_of_its_oxygens_on_Si": 0.25, "share_of_its_oxygens_on_Hf": 0.5}, "Sn": {"effective_coordination_number": 4.65, "oxygen_bond_angstrom": 2.004, "share_of_its_oxygens_on_Si": 0.3, "share_of_its_oxygens_on_Hf": 0.43}}, "Si_O_Si_bridges": 44, "oxygens_on_one_Si": 8, "O_O_bonds": 0}, "structure_from_the_learned_potentials": {"cell_angstrom": [10.5, 10.5, 29.0], "elements": "O Si O Si O O O O O O Si O Si O O O O Si O Si O O O Si O O Si O O O O Si Si Si O O Si O Si O O O O O O O Si Si Si O Si O Si Si O Si O O O O Si O Si Si O O O O O O Si O O Hf O O O O O O O Hf O O Hf O O Hf Hf Hf Hf O O O O O Hf O O O O O Hf O Hf Hf Hf O Hf O Hf Hf O O O Hf O Hf Hf O O O O Hf O O O O O O Hf O O Hf O O Hf O O Hf Hf O O O O O O O O O Sn Sn Sn O O O O O O O Sn O O Sn Ce Sn Ce O", "tags": "100011000101101101011011100110011111000111001110001001111000010000000100112112122211122211122211212112212121122112112112212212222112221121122211111111111111111111111111", "positions_angstrom": [[1.295, 3.05, 10.146], [8.499, 0.38, 6.23], [6.005, 5.307, 7.822], [9.253, 5.872, 6.764], [7.23, 2.431, 11.682], [7.153, 3.791, 9.509], [2.183, 1.842, 8.01], [8.112, 10.235, 7.673], [0.698, 2.908, 6.09], [5.971, 9.046, 9.192], [9.8, 2.844, 6.937], [8.26, 6.915, 10.484], [1.002, 1.84, 9.114], [5.594, 0.103, 7.203], [1.96, 2.918, 15.398], [8.926, 0.648, 10.745], [1.512, 9.627, 7.679], [4.761, 8.331, 10.067], [10.091, 1.973, 8.274], [9.501, 7.337, 9.536], [4.511, 4.199, 9.687], [7.318, 10.379, 5.218], [6.651, 0.934, 9.623], [4.279, 5.43, 10.764], [6.853, 0.015, 12.287], [7.854, 5.862, 5.932], [1.434, 7.113, 5.915], [10.467, 9.443, 11.903], [3.189, 8.482, 9.526], [1.994, 0.681, 5.65], [9.397, 4.352, 7.303], [1.015, 8.932, 13.012], [10.139, 10.118, 10.504], [0.477, 3.471, 11.493], [1.611, 7.507, 12.452], [4.578, 8.988, 11.553], [5.011, 2.874, 6.015], [5.503, 6.865, 5.714], [4.252, 7.87, 5.722], [9.703, 8.941, 9.489], [2.106, 10.095, 13.303], [0.893, 0.476, 9.967], [9.069, 6.907, 8.028], [4.816, 9.271, 5.006], [0.352, 6.692, 10.162], [2.76, 5.929, 10.655], [7.875, 3.753, 10.936], [2.5, 8.381, 8.071], [2.096, 2.129, 6.406], [8.59, 2.023, 6.207], [1.374, 6.304, 11.372], [5.71, 4.23, 5.434], [5.738, 3.947, 8.698], [7.984, 6.498, 12.025], [4.499, 0.961, 16.308], [7.385, 0.901, 11.08], [0.948, 4.898, 12.072], [1.685, 7.072, 7.535], [0.053, 6.23, 5.797], [9.991, 10.393, 5.924], [1.025, 9.971, 6.149], [4.677, 4.801, 12.196], [6.66, 10.376, 8.385], [6.28, 5.552, 6.221], [3.852, 8.416, 7.189], [5.303, 1.534, 5.133], [3.381, 3.003, 5.98], [5.571, 2.79, 7.559], [1.128, 8.597, 5.32], [0.614, 2.327, 12.615], [5.718, 0.02, 5.58], [2.946, 6.941, 5.23], [2.094, 8.86, 16.313], [9.748, 7.754, 20.042], [6.37, 9.307, 22.174], [8.661, 2.611, 19.834], [3.108, 9.246, 18.995], [6.368, 4.06, 22.175], [4.218, 2.524, 19.844], [8.121, 3.734, 23.986], [8.12, 8.985, 23.987], [4.618, 5.174, 22.469], [3.817, 2.116, 13.817], [5.662, 9.296, 17.54], [9.748, 0.779, 19.723], [9.869, 9.308, 22.17], [1.127, 1.292, 23.934], [8.119, 10.423, 22.46], [1.11, 2.344, 17.223], [2.872, 0.846, 19.805], [6.429, 2.357, 19.814], [9.872, 1.333, 21.979], [4.621, 1.292, 23.933], [2.866, 4.061, 22.176], [10.079, 7.552, 16.69], [6.836, 7.383, 12.671], [4.621, 10.422, 22.461], [4.824, 0.086, 20.355], [1.117, 3.732, 23.994], [6.63, 1.22, 18.209], [2.464, 6.134, 18.39], [6.37, 6.584, 21.984], [2.869, 7.838, 23.565], [0.114, 4.059, 17.777], [2.869, 2.585, 23.561], [2.933, 4.072, 19.48], [9.87, 2.587, 23.562], [4.329, 5.415, 20.28], [6.541, 0.583, 16.314], [1.115, 8.985, 23.988], [1.119, 5.172, 22.468], [9.838, 4.281, 19.714], [5.104, 4.246, 15.241], [2.872, 1.338, 21.973], [7.938, 0.026, 20.355], [3.007, 7.377, 19.932], [4.615, 3.732, 23.989], [6.373, 6.113, 19.628], [3.547, 9.753, 17.13], [9.872, 4.057, 22.175], [8.112, 1.295, 23.931], [1.178, 4.845, 20.414], [1.126, 6.544, 23.937], [1.118, 10.424, 22.46], [7.657, 7.891, 19.844], [2.874, 6.588, 21.981], [2.868, 9.312, 22.179], [9.869, 6.584, 21.984], [8.121, 6.544, 23.939], [5.721, 9.122, 14.961], [6.279, 9.371, 19.565], [6.368, 1.334, 21.975], [4.621, 8.982, 23.987], [6.37, 7.836, 23.566], [8.213, 5.3, 20.411], [10.03, 1.234, 17.804], [9.87, 7.84, 23.563], [6.323, 4.11, 19.115], [1.079, 0.15, 20.427], [6.367, 2.587, 23.559], [8.121, 5.174, 22.466], [4.62, 6.541, 23.943], [7.849, 6.715, 15.146], [5.067, 7.82, 19.95], [8.038, 9.643, 16.303], [9.386, 6.502, 12.802], [5.128, 6.745, 10.259], [1.18, 7.866, 20.391], [6.683, 1.938, 14.911], [0.64, 5.55, 15.352], [1.832, 1.49, 13.912], [3.897, 2.862, 15.89], [9.774, 6.829, 14.714], [9.86, 9.374, 18.862], [9.457, 3.639, 10.911], [6.427, 6.624, 17.726], [2.42, 0.816, 17.759], [0.09, 8.643, 14.33], [3.009, 3.576, 17.545], [1.502, 2.485, 19.422], [5.86, 9.004, 12.997], [9.962, 6.203, 18.853], [7.43, 4.924, 11.982], [6.918, 7.927, 16.356], [10.499, 9.669, 16.618], [0.769, 5.98, 17.286], [5.713, 3.379, 13.473], [0.668, 0.89, 15.505]]}, "structure_after_r2SCAN": {"cell_angstrom": [10.5, 10.5, 29.0], "elements": "O Si O Si O O O O O O Si O Si O O O O Si O Si O O O Si O O Si O O O O Si Si Si O O Si O Si O O O O O O O Si Si Si O Si O Si Si O Si O O O O Si O Si Si O O O O O O Si O O Hf O O O O O O O Hf O O Hf O O Hf Hf Hf Hf O O O O O Hf O O O O O Hf O Hf Hf Hf O Hf O Hf Hf O O O Hf O Hf Hf O O O O Hf O O O O O O Hf O O Hf O O Hf O O Hf Hf O O O O O O O O O Sn Sn Sn O O O O O O O Sn O O Sn Ce Sn Ce O", "tags": "100011000101101101011011100110011111000111001110001001111000010000000100112112122211122211122211212112212121122112112112212212222112221121122211111111111111111111111111", "positions_angstrom": [[1.251, 3.054, 10.144], [8.499, 0.38, 6.23], [6.005, 5.307, 7.822], [9.253, 5.872, 6.764], [7.17, 2.403, 11.706], [7.132, 3.746, 9.509], [2.183, 1.842, 8.01], [8.112, 10.235, 7.673], [0.698, 2.908, 6.09], [5.968, 9.034, 9.17], [9.8, 2.844, 6.937], [8.19, 6.895, 10.456], [0.997, 1.835, 9.111], [5.594, 0.103, 7.203], [1.729, 2.971, 15.353], [8.935, 0.698, 10.731], [1.512, 9.627, 7.679], [4.743, 8.358, 10.049], [10.091, 1.973, 8.274], [9.447, 7.345, 9.543], [4.504, 4.223, 9.683], [7.318, 10.379, 5.218], [6.636, 0.911, 9.641], [4.218, 5.459, 10.74], [6.933, -0.062, 12.285], [7.854, 5.862, 5.932], [1.434, 7.113, 5.915], [10.429, 9.455, 11.892], [3.171, 8.5, 9.525], [1.994, 0.681, 5.65], [9.397, 4.352, 7.303], [0.909, 8.918, 13.043], [10.119, 10.131, 10.492], [0.412, 3.471, 11.479], [1.519, 7.492, 12.493], [4.552, 9.064, 11.513], [5.011, 2.874, 6.015], [5.503, 6.865, 5.714], [4.252, 7.87, 5.722], [9.634, 8.951, 9.504], [1.997, 10.073, 13.392], [0.892, 0.46, 9.95], [9.069, 6.907, 8.028], [4.816, 9.271, 5.006], [0.291, 6.711, 10.187], [2.694, 5.949, 10.642], [7.81, 3.723, 10.955], [2.5, 8.381, 8.071], [2.096, 2.129, 6.406], [8.59, 2.023, 6.207], [1.313, 6.305, 11.386], [5.71, 4.23, 5.434], [5.738, 3.947, 8.698], [7.864, 6.472, 11.983], [4.216, 1.011, 16.237], [7.388, 0.885, 11.088], [0.893, 4.89, 12.069], [1.685, 7.072, 7.535], [0.053, 6.23, 5.797], [9.991, 10.393, 5.924], [1.025, 9.971, 6.149], [4.567, 4.845, 12.192], [6.66, 10.376, 8.385], [6.28, 5.552, 6.221], [3.852, 8.416, 7.189], [5.303, 1.534, 5.133], [3.381, 3.003, 5.98], [5.571, 2.79, 7.559], [1.128, 8.597, 5.32], [0.5, 2.305, 12.576], [5.718, 0.02, 5.58], [2.946, 6.941, 5.23], [1.782, 8.894, 16.375], [9.406, 7.855, 20.033], [6.02, 9.436, 22.146], [8.338, 2.717, 19.776], [2.777, 9.364, 18.996], [6.017, 4.189, 22.148], [3.884, 2.635, 19.832], [7.77, 3.863, 23.959], [7.77, 9.114, 23.959], [4.268, 5.303, 22.441], [3.607, 2.154, 13.784], [5.35, 9.368, 17.505], [9.405, 0.885, 19.685], [9.518, 9.437, 22.143], [0.776, 1.421, 23.906], [7.768, 10.552, 22.433], [0.821, 2.45, 17.178], [2.535, 0.957, 19.78], [6.076, 2.442, 19.792], [9.522, 1.462, 21.952], [4.27, 1.421, 23.906], [2.516, 4.19, 22.148], [9.751, 7.623, 16.671], [6.689, 7.346, 12.597], [4.27, 10.551, 22.434], [4.492, 0.209, 20.328], [0.767, 3.861, 23.966], [6.288, 1.32, 18.172], [2.141, 6.244, 18.374], [6.019, 6.713, 21.956], [2.518, 7.967, 23.538], [-0.184, 4.162, 17.757], [2.518, 2.714, 23.533], [2.613, 4.179, 19.445], [9.519, 2.716, 23.534], [3.988, 5.529, 20.259], [6.254, 0.636, 16.297], [0.764, 9.114, 23.96], [0.769, 5.301, 22.441], [9.494, 4.393, 19.688], [4.891, 4.268, 15.222], [2.521, 1.467, 21.946], [7.583, 0.158, 20.328], [2.667, 7.488, 19.919], [4.265, 3.861, 23.962], [6.032, 6.206, 19.597], [3.23, 9.836, 17.134], [9.522, 4.186, 22.147], [7.762, 1.424, 23.903], [0.835, 4.947, 20.387], [0.775, 6.673, 23.91], [0.768, 10.553, 22.433], [7.316, 8.004, 19.808], [2.523, 6.717, 21.954], [2.517, 9.441, 22.151], [9.518, 6.713, 21.956], [7.771, 6.673, 23.912], [5.559, 9.162, 14.91], [5.942, 9.477, 19.551], [6.017, 1.463, 21.947], [4.27, 9.11, 23.959], [6.02, 7.965, 23.538], [7.873, 5.422, 20.383], [9.757, 1.326, 17.77], [9.519, 7.969, 23.535], [5.986, 4.198, 19.11], [0.735, 0.28, 20.396], [6.017, 2.716, 23.531], [7.771, 5.303, 22.439], [4.269, 6.67, 23.916], [7.604, 6.836, 15.111], [4.73, 7.925, 19.913], [7.777, 9.723, 16.347], [9.236, 6.476, 12.81], [5.074, 6.767, 10.25], [0.839, 7.987, 20.359], [6.465, 1.949, 14.87], [0.396, 5.63, 15.375], [1.651, 1.478, 13.922], [3.646, 2.939, 15.877], [9.536, 6.897, 14.708], [9.515, 9.474, 18.848], [9.39, 3.657, 10.921], [6.128, 6.689, 17.688], [2.141, 0.927, 17.721], [-0.092, 8.664, 14.308], [2.735, 3.679, 17.508], [1.204, 2.6, 19.364], [5.808, 9.005, 12.973], [9.627, 6.315, 18.833], [7.312, 4.906, 11.948], [6.673, 8.003, 16.358], [10.196, 9.761, 16.614], [0.451, 6.086, 17.296], [5.507, 3.356, 13.442], [0.399, 0.962, 15.464]]}, "run_times": ["melt and quench of 2 cells with the learned potential PET-MAD, 64 runs (168 atoms): 2,030 to 7,468 s each on 4 vCPUs (AMD EPYC, Intel Xeon).", "r²SCAN relaxation, 128 runs (168 atoms): 374 to 7,427 s each on 16 vCPUs (AMD EPYC, Intel Xeon).", "HSE06 single point, 3 runs (168 atoms): 549 to 1,929 s each on 16 vCPUs (AMD EPYC, Intel Xeon)."]}